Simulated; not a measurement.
{"formula": "Ca2Ni3PtGe4", "space_group": "P-4m2", "property": "Bader charges", "method": {"name": "r²SCAN, with Bader's analysis of the density", "program": "our DFT code", "known_error": "In our tests on over 100 crystals, our DFT code's and VASP's mean charges of an element differed by 0.01 e in the median, and by about 0.3 e at most, in perchlorates, where our DFT code's match a calculation with all the electrons."}, "notes": ["Sites are numbered by element in the order of the structure's list, and are given only where an element's atoms differ by 0.05 e or more.", "A Bader charge is not an oxidation state: in a salt it's usually smaller, and in an alloy it also counts how the atoms share the space.", "Our own script averages the atoms' charges, and gives any maximum of the density on a bond between two like atoms of a non-metal or metalloid to those atoms.", "Electrons between the atoms, as in an electride, count as an atom's unless the density has a maximum there.", "The values leave out spin–orbit coupling."], "caution": "The crystal's structure or ground state is in some doubt; see the notes after the results.", "values": {"mean_charges_e": {"Ca": 1.4, "Ni": -0.38, "Pt": -1.06, "Ge": -0.15}, "charges_of_unlike_sites_e": {"Ni1": -0.07, "Ni2": -0.54, "Ge1": -0.18, "Ge2": -0.18, "Ge3": -0.12}, "mean_basin_volumes_Å3": {"Ca": 12.9, "Ni": 15.1, "Pt": 22.8, "Ge": 18.1}}, "structure": {"cell": {"a": 4.082, "c": 9.972}, "sites": [["Ca", "2g", 0, 0.5, 0.2567], ["Ni", "1a", 0, 0, 0], ["Ni", "2g", 0, 0.5, 0.6238], ["Pt", "1b", 0.5, 0.5, 0], ["Ge", "1c", 0.5, 0.5, 0.5], ["Ge", "1d", 0, 0, 0.5], ["Ge", "2g", 0, 0.5, 0.8592]], "relaxed_in": "r²SCAN", "starting_structure": "a calculated one from the Alexandria database"}, "ground_state": {"method": "r²SCAN", "program": "our DFT code", "energy_above_hull_meV_per_atom": 18, "magnetic_order": "ferromagnetic"}, "notes_on_the_results": {"notes": ["The remaining notes are on the crystal's structure and ground state.", "DFT often gives a metal weak moments that the real one lacks, so this one's may not be real."]}, "run_times": {"this_property": ["Our DFT code, r²SCAN single point with Bader charges (10 atoms, 576 k-points, spin-polarised): 63 s on 16 vCPUs (AMD EPYC)."]}}